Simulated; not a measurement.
{"formula": "LiBaZr2F11", "space_group": "I4/m", "property": "orbital make-up of the electronic states", "method": {"name": "r²SCAN, with Löwdin's projections of the states", "program": "our DFT code", "known_error": "In our tests on 61 crystals, our DFT code and VASP agreed within 0.05 eV on a centre and 1 point on a share nine times in ten, but another choice of orbitals often changes a share by 10 to 60% of itself, and typically moves a centre by 0.1 eV, or by 0.3 for an early metal's d and 0.7 for a metal's p."}, "notes": ["Our DFT code projects the states on free atoms' orbitals, made orthogonal by Löwdin's method, and our own script averages over energy, so counts and shares are approximate.", "A shell's centre is the mean energy of the middle 80% of its filled states, over all its element's atoms, and its marks are the means around their 10% and 90% points. Its count includes its share of the bonds, so a formally empty shell has one too.", "What a shell has below the lowest energy that is counted, as in the 2s bands of N, O and F, is left out, so its count can be short.", "Energies are from the valence-band top, and states are counted down to −12 eV, or −17 for Ba 5p. A shell may have gaps between its marks, so its centre is a mean and needn't be a level. Weight in a distant band can pull a mark far out, and the centre too.", "The shares of the highest filled and the lowest empty state are means over any states that are degenerate with them. Those within 0.3 eV can differ, since a flatter band nearby can outweigh that state.", "The rest of the states lies in shells that aren't named, such as most elements' outer s, or in no orbital, as between the atoms. Most metals' empty p shells aren't projected on, so their neighbours' counts and shares take in part of that weight.", "The empty d shell of Ba is projected on for the shares, and not for the counts.", "The d shell of Ba is wide enough to take in part of the neighbours' states, so its weight in the filled states can be too high.", "These states are calculated without spin–orbit coupling, which would split Ba 5p.", "The remaining notes are on the crystal's structure and ground state.", "The gap of a halide in r²SCAN is typically 25 to 35% too narrow, by our tests."], "values": {"filled_shells": {"Ba 5p": {"electrons_per_atom": 6.0, "centre_eV": -8.33, "lower_mark_eV": -8.4, "upper_mark_eV": -7.5}, "Zr 4d": {"electrons_per_atom": 1.5, "centre_eV": -2.89, "lower_mark_eV": -3.7, "upper_mark_eV": -1.4}, "F 2p": {"electrons_per_atom": 5.6, "centre_eV": -1.52, "lower_mark_eV": -3.3, "upper_mark_eV": -0.3}}, "shares_within_0.3_eV_of_the_valence_band_top_percent": {"F 2p": 99, "the rest": 1}, "shares_within_0.3_eV_of_the_conduction_band_bottom_percent": {"Zr 4d": 86, "F 2p": 11, "the rest": 3}, "shares_of_the_highest_filled_state_percent": {"F 2p": 99}, "shares_of_the_lowest_empty_state_percent": {"Zr 4d": 90, "F 2p": 8, "the rest": 2}}, "structure": {"cell": {"a": 8.182, "c": 11.259}, "sites": [["Li", "4d", 0, 0.5, 0.25], ["Ba", "4e", 0, 0, 0.1943], ["Zr", "8h", 0.2145, 0.3618, 0], ["F", "4c", 0, 0.5, 0], ["F", "8h", 0.118, 0.8116, 0], ["F", "16i", 0.0726, 0.2062, 0.3951], ["F", "16i", 0.1104, 0.3246, 0.1642]], "relaxed_in": "r²SCAN", "starting_structure": "a measured one from the Crystallography Open Database"}, "ground_state": {"method": "r²SCAN", "program": "our DFT code", "energy_above_hull_meV_per_atom": 0, "magnetic_order": "none"}, "notes_on_the_results": {"notes": ["The highest energy at which Ba 5p holds most of the states is −8.27 eV, and the next band begins 4.30 eV above that."]}, "run_times": {"this_property": ["Our DFT code, r²SCAN single point with density of states, 2 runs (30 atoms, 5×5×5 k-mesh, 10×10×10 k-mesh for the density of states): 49 to 60 s each on 16 vCPUs (AMD EPYC).", "Of these, the runs added for the analysis of the shells (methods run: r²SCAN) used 13 vCPU-minutes.", "Of these, the runs added for the analysis of the band edges (methods run: r²SCAN) used 16 vCPU-minutes.", "A calculation may also rest on runs that weren't added for it."]}}